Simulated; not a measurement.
{"formula": "HfNb8", "space_group": "C2/m", "property": "surface energy and work function", "of": {"face": "(3 1 0)", "termination": "HfNb8, with HfNb8 at 2.35 Å beneath it as cut"}, "method": {"name": "r²SCAN on a slab", "program": "dft", "known_error": "In our r²SCAN tests, work functions were 0.2 eV too low on average and up to 0.7 (37 faces of 16 crystals), and five elements' mean surface energies within 21% of measurement; compounds' are untested."}, "notes": ["The surface stress is rough: in our test on one face of a metal, it went from 0.8 to 1.9 N/m with the mesh and the thickness.", "The cut breaks 41.0 Nb–Nb (2.82 to 3.47 Å), 8.5 Hf–Nb (2.97 to 3.24 Å) and 1.4 Hf–Hf (3.32 Å) bonds per nm², for the two new faces together.", "The slab is bare and stoichiometric. A learned potential (PET-OMat) chose its cut and starting positions, from which r²SCAN relaxed it. A reconstruction may have been missed, and no other thickness was tried.", "The values leave out spin–orbit coupling."], "values": {"surface_energy_J_per_m2": 2.14, "work_function_eV": 4.54, "tensile_surface_stress_averaged_over_directions_N_per_m": 2.3, "outer_atoms_move_out_from_slab_middle_A": {"Nb": -0.12, "Hf": 0.0}}, "structure": {"cell": {"a": 10.522, "b": 3.324, "c": 10.025, "beta": 108.67}, "sites": [["Hf", "2a", 0, 0, 0], ["Nb", "4i", 0.002, 0, 0.3317], ["Nb", "4i", 0.325, 0, 0.1159], ["Nb", "4i", 0.3273, 0, 0.7663], ["Nb", "4i", 0.3372, 0, 0.4469]], "relaxed_in": "r²SCAN", "starting_structure": "a guess, made by putting other elements into another crystal's structure, and relaxing or resizing it with learned potentials", "slab": {"atoms": 45, "thickness_A": 11.8, "surface_cell": {"a": 7.25, "b": 10.02, "gamma": 76.6}}}, "ground_state": {"method": "r²SCAN", "program": "dft", "energy_above_hull_meV_per_atom": 20, "magnetic_order": "none"}, "run_times": {"this_property": ["The learned potential PET-OMat, first guess at the structure, which DFT may not use (9 atoms): 11 s on 4 vCPUs (AMD EPYC).", "The learned potential PET-OMat, screening and relaxations of candidate slabs, 3 runs (at most 112 atoms): from 29 s (1 face) to 4.0 min (19 faces) on 16 vCPUs (AMD EPYC), summing to 5.3 min.", "r²SCAN relaxation in a fixed cell, 3 runs (45 atoms, cell with vacuum): from 2.0 min (22 k-points, 6 steps) to 2.7 min (21 k-points, 7 steps) on 16 vCPUs (Intel Xeon), summing to 7.4 min.", "r²SCAN single point, 6 runs: from 58 s (9 atoms, 1,400 k-points) to 2.1 min (9 atoms, 1,428 k-points) on 16 vCPUs, summing to 9.0 min.", "Together these used 5.8 vCPU-hours.", "These runs were for 3 cuts of its faces together."]}}